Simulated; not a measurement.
{"formula": "RbYNiS3", "space_group": "P2_1/m", "property": "Bader charges", "method": {"name": "r²SCAN+rVV10, with Bader's analysis of the density", "program": "our DFT code", "known_error": "In our tests on over 100 crystals, our DFT code's and VASP's mean charges of an element differed by 0.01 e in the median, and by about 0.3 e at most, in perchlorates, where our DFT code's match a calculation with all the electrons."}, "notes": ["Sites are numbered by element in the order of the structure's list, and are given only where an element's atoms differ by 0.05 e or more.", "A Bader charge is not an oxidation state: in a salt it's usually smaller, and in an alloy it also counts how the atoms share the space.", "Our own script averages the atoms' charges, and gives any maximum of the density on a bond between two like atoms of a non-metal or metalloid to those atoms.", "The remaining notes are on the crystal's structure and ground state.", "A non-collinear magnetic order, of which none was calculated, may be lower.", "r²SCAN's large moments can open a gap in a chalcogenide or pnictide of Fe, Co or Ni that is really a metal, as FeSe is, though a real gap may also be over twice as wide.", "r²SCAN+rVV10 can choose the wrong magnetic order, or give one to a crystal that really has none."], "caution": "The crystal's structure or ground state is in some doubt; see the notes after the results.", "values": {"mean_charges_e": {"Rb": 0.83, "Y": 2.01, "Ni": 0.65, "S": -1.16}, "charges_of_unlike_sites_e": {"S1": -1.2, "S2": -1.38, "S3": -0.91}, "mean_basin_volumes_Å3": {"Rb": 27.0, "Y": 14.3, "Ni": 12.2, "S": 31.3}}, "structure": {"cell": {"a": 8.978, "b": 3.931, "c": 9.199, "beta": 108.3}, "sites": [["Rb", "2e", 0.198, 0.25, 0.2309], ["Y", "2e", 0.6666, 0.25, 0.1442], ["Ni", "2e", 0.0798, 0.25, 0.5912], ["S", "2e", 0.1206, 0.25, 0.8476], ["S", "2e", 0.5365, 0.25, 0.8377], ["S", "2e", 0.8228, 0.25, 0.4637]], "relaxed_in": "r²SCAN+rVV10", "starting_structure": "a calculated one from the Open Quantum Materials Database"}, "ground_state": {"method": "r²SCAN+rVV10", "program": "our DFT code", "energy_above_hull_meV_per_atom": 84, "magnetic_order": "antiferromagnetic"}, "notes_on_the_results": {"notes": ["The basins leave out 4% of the cell, where the density is under 0.001 electrons per bohr³.", "The remaining notes are on the crystal's structure and ground state.", "In its magnetic order, a distortion strains the crystal by up to 0.5% and shifts atoms by up to 0.02 Å, which is averaged out in the structure that is given."]}, "run_times": {"this_property": ["Our DFT code, r²SCAN+rVV10 single point with Bader charges (24 atoms, 160 k-points, spin-polarised): 2.0 min on 16 vCPUs (Intel Xeon)."]}}